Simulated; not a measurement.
{"formula": "SrHfS3", "space_group": "Pnma", "property": "large polarons", "method": {"name": "r²SCAN, by Fröhlich's model and Feynman's solution of it, from the band masses, the Born charges and the vibrations at Γ", "program": "dft", "known_error": "In our tests on six simple semiconductors and halides, the electrons' coupling lay within 20% of the value that follows from measurements in five (listed by Devreese, arXiv:cond-mat/0004497) and was half of it in CuCl (whose measured phonon we took from memory), and holes, edges of d or f bands and compounds of Pb, Bi or Po weren't tested."}, "notes": ["Spin–orbit coupling is left out. Where an edge is made of the levels of Hf, other than s levels, it can change that carrier's mass severalfold, and the other values change with the mass.", "Masses are in electron masses, at the polar phonons' energy from each band edge, and α is the Fröhlich coupling. The model leaves out short-range forces, which can trap a carrier whatever its α.", "The remaining notes are on the crystal's structure and ground state.", "A crystal with this formula and space group has been made, but this one began from another, predicted structure, and needn't have the same arrangement of atoms."], "caution": "Some of these results are doubtful; see the notes after them.", "structure": {"cell": {"a": 8.609, "b": 3.805, "c": 13.92}, "sites": [["Sr", "4c", 0.0616, 0.25, 0.1795], ["Hf", "4c", 0.3287, 0.25, 0.944], ["S", "4c", 0.2104, 0.25, 0.7853], ["S", "4c", 0.3354, 0.25, 0.5134], ["S", "4c", 0.4855, 0.25, 0.1048]], "relaxed_in": "r²SCAN", "starting_structure": "a calculated one from the Open Quantum Materials Database"}, "values": {"electron_frohlich_coupling": 1.69, "electron_polaron_binding_meV": 58, "electron_polaron_mass_m_e": 0.77, "hole_frohlich_coupling": 1.67, "hole_polaron_binding_meV": 57, "hole_polaron_mass_m_e": 0.77, "mean_longitudinal_polar_phonon_meV": 34}, "ground_state": {"method": "r²SCAN", "program": "dft", "energy_above_hull_meV_per_atom": 0, "magnetic_order": "none"}, "notes_on_the_results": {"notes": ["ε∞ is 6.39 and ε₀ is 20.8, and 1/ε∞ − 1/ε₀, as a mean over directions, is 0.106. The longitudinal polar modes that screen most lie between 21 and 45 meV.", "Electrons, at Γ: the conductivity mass is 0.53, and α uses ⟨√m⟩² = 0.60. Summed over the polar modes, α is 1.69, and with a mean phonon of 33 meV the length √(ħ/2mω) is 13.8 Å. The polaron is bound by 57.5 meV, and its mass is 0.77. With the band's anisotropy, the coupling is taken to add to the polaron's mass as α = 1.97 would in a round band. By direction and band, the masses run from about 0.28 to 1.3 or more, so one mass stands for them only roughly.", "Holes, at Γ: the conductivity mass is 0.53, and α uses ⟨√m⟩² = 0.59. Summed over the polar modes, α is 1.67, and with a mean phonon of 34 meV the length √(ħ/2mω) is 13.8 Å. The polaron is bound by 57.2 meV, and its mass is 0.77. With the band's anisotropy, the coupling is taken to add to the polaron's mass as α = 1.91 would in a round band. By direction and band, the masses run from about 0.31 to 1.4 or more, so one mass stands for them only roughly.", "With so narrow a calculated gap, ε∞ and a light band's mass can be far off, and the polarons' values with them.", "The remaining notes are on the crystal's structure and ground state.", "At its size, the gap in r²SCAN is typically 20 to 40% too narrow, by our tests, and can be under half the real one."]}, "run_times": {"this_property": ["r²SCAN DFPT Γ-point phonons, permittivity and Born charges with their ground state (20 atoms, 60 k-points, further k-points of its own for the field's response): 94 s on 16 vCPUs (AMD EPYC).", "r²SCAN single point with band energies (20 atoms, 20 k-points, bands at 56 k-points): 31 s on 16 vCPUs (Intel Xeon).", "Together these used 33 vCPU-minutes."]}}